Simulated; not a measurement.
{"formula": "BaTlInAs2", "space_group": "C2/m", "property": "band gap", "method": {"name": "HSE06, without phonons or spin–orbit coupling, but for the values that name the coupling", "program": "dft", "known_error": "In our tests on 27 semiconductors to which it gave under 1 eV, HSE06 missed the measured gap by 0.2 eV on average."}, "notes": ["HSE06's band edges were sought on its k-mesh, at points where the ground state's bands lie at or near their edges, and where its own levels pointed to a narrower gap. So a place that symmetry doesn't fix is usually taken from those bands, and is only rough.", "The change that spin–orbit coupling makes to the gap is from HSE06 made self-consistent with it.", "Coordinates of k are in the reciprocal axes of the conventional cell."], "caution": "The crystal's structure or ground state is in some doubt; see the notes after the results.", "values": {"band_gap_eV": 0.33, "gap_type": "indirect", "valence_top_at": "near k = (0, 0.16, 0.5)", "conduction_bottom_at": "zone-boundary point k = (0.5, 0.5, −0.5)", "least_direct_gap_eV": 0.92, "least_direct_gap_at": "near k = (0.17, 0, −0.54)", "band_gap_with_spin_orbit_eV": 0.33, "least_direct_gap_with_spin_orbit_eV": 0.85}, "structure": {"cell": {"a": 16.634, "b": 4.464, "c": 9.57, "beta": 121.69}, "sites": [["Ba", "4i", 0.227, 0, 0.2265], ["Tl", "4i", 0.4337, 0, 0.1058], ["In", "4i", 0.0729, 0, 0.4364], ["As", "4i", 0.1209, 0, 0.7543], ["As", "4i", 0.3641, 0, 0.633]], "relaxed_in": "r²SCAN+rVV10", "starting_structure": "a calculated one from the Alexandria database"}, "ground_state": {"method": "r²SCAN+rVV10", "program": "dft", "energy_above_hull_meV_per_atom": 35, "band_gap_eV": 0.11, "band_gap_with_spin_orbit_eV": 0.1, "magnetic_order": "none"}, "notes_on_the_results": {"notes": ["The remaining notes are on the crystal's structure and ground state.", "The crystal's relaxation moved far from the starting structure."]}, "run_times": {"this_property": ["HSE06 single point with band energies, 4 runs (10 atoms): from 15 s (16 k-points, bands at 2 k-points) to 51 s (60 k-points, bands at 8 k-points) on 16 vCPUs (Intel Xeon), summing to 2.5 min.", "HSE06+SOC single point with band energies (10 atoms, 16 k-points, bands at 2 k-points): 53 s on 16 vCPUs (AMD EPYC).", "Together these used 54 vCPU-minutes."]}}